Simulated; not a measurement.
{"formula": "Tl2GaSnSe4", "space_group": "C2", "property": "relaxed structure and formation energy", "method": {"name": "r²SCAN+rVV10", "program": "our DFT code"}, "notes": ["A learned potential took the relaxation's first steps, and DFT finished it. No distortion of lower symmetry was looked for, except any that an order of spins or orbitals brings, so the crystal may be unstable against one.", "The values with spin–orbit coupling rest on a further run, with no atom moved. All the others leave it out. In our tests on six compounds, our DFT code and VASP differed by 0.01 eV per atom on average in the coupling's effect on the formation energy.", "The hull is built from a list of measured and predicted phases of these elements, in the same method. Most of those were relaxed by a learned potential and then loosely by DFT, which in a few left the potential's cell as it was.", "Without spin–orbit coupling, which lowers free atoms of Tl, Pb, Bi and Po, the cohesive energy is too high.", "The states at the Fermi level are averaged over about 0.1 eV.", "A label such as Tl1 counts that element's sites, in the structure's order.", "Our list of phases has no other structure of this formula, so none was compared."], "caution": "Some of these results are doubtful; see the notes after them.", "values": {"formation_energy_eV_per_atom": -0.503, "energy_above_hull_meV_per_atom": 75, "cohesive_energy_eV_per_atom": 3.25, "band_gap_eV": 0.0, "states_at_fermi_level_per_eV_per_atom": 0.18, "unenhanced_sommerfeld_coefficient_mJ_per_K2_per_mol_of_atoms": 0.43, "density_g_per_cm3": 6.83, "volume_Å3_per_atom": 27.77, "magnetic_order": "none", "formation_energy_with_spin_orbit_eV_per_atom": -0.469, "band_gap_with_spin_orbit_eV": 0.0, "states_at_fermi_level_with_spin_orbit_per_eV_per_atom": 0.18, "dimensions_of_bonding": 3, "is_polar": true, "nearest_neighbours_Å": {"Ga–Se": 2.42, "Sn–Se": 2.67, "Tl–Se": 2.91}, "neighbours": {"Tl1": "8 Se at 3.30 to 3.78 Å", "Tl2": "6 Se (2 at 2.91, 2 at 3.26 and 2 at 3.45 Å, the nearest two 167° apart)", "Ga": "4 Se at 2.42 Å [GaSe₄ tetrahedron, angles 103 to 130°]", "Sn": "4 Se (2 at 2.67 and 2 at 2.76 Å) [SnSe₄, with angles of 89, 93, 107 and 177°]", "Se1": "1 Ga at 2.42 Å, 1 Sn at 2.67 Å (Ga–Se–Sn 118°) and 4 Tl at 3.26 to 3.78 Å", "Se2": "1 Ga at 2.42 Å, 1 Sn at 2.76 Å and 3 Tl (1 at 2.91, 1 at 3.30 and 1 at 3.31 Å)"}, "shortest_distances_of_other_pairs_Å": {"Tl–Sn": 3.78, "Tl–Ga": 3.88}, "lowest_mixture_of_other_formulas": [{"formula": "TlGaSe2", "space_group": "I4/mcm", "share_of_atoms": 0.5, "formation_energy_eV_per_atom": -0.675, "structure_is_from": "the Materials Project"}, {"formula": "Tl2SnSe3", "space_group": "Pnma", "share_of_atoms": 0.375, "formation_energy_eV_per_atom": -0.482, "structure_is_from": "the Materials Project"}, {"formula": "SnSe", "space_group": "Pnma", "share_of_atoms": 0.125, "formation_energy_eV_per_atom": -0.478, "structure_is_from": "the Materials Project"}], "energy_above_that_mixture_meV_per_atom": 75}, "structure": {"cell": {"a": 9.973, "b": 8.072, "c": 6.994, "beta": 127.91}, "sites": [["Tl", "2a", 0, 0, 0], ["Tl", "2b", 0, 0.7162, 0.5], ["Ga", "2a", 0, 0.5081, 0], ["Sn", "2b", 0, 0.1848, 0.5], ["Se", "4c", 0.1625, 0.3813, 0.3965], ["Se", "4c", 0.2108, 0.6761, 0.023]], "relaxed_in": "r²SCAN+rVV10", "before_relaxation": {"source": "a calculated one from the Alexandria database", "space_group": "C2", "cell": {"a": 9.643, "b": 9.047, "c": 7.13, "beta": 127.75}, "sites": [["Tl", "2a", 0, 0, 0], ["Tl", "2b", 0, 0.7238, 0.5], ["Ga", "2a", 0, 0.5466, 0], ["Sn", "2b", 0, 0.2527, 0.5], ["Se", "4c", 0.1728, 0.4291, 0.3949], ["Se", "4c", 0.2199, 0.7018, 0.0252]]}}, "notes_on_the_results": {"notes": ["The crystal's relaxation moved far from the starting structure.", "Through its 8 Se, Tl1 shares faces with 2 Tl, edges with 2 Tl, 2 Ga and 4 Sn, and corners with 10 Tl and 4 Ga. Through its 6 Se, Tl2 shares faces with 2 Tl, edges with 2 Tl, 2 Ga and 1 Sn, and corners with 6 Tl (Tl–Se–Tl 138 to 146°), 2 Ga and 4 Sn. Through its 4 Se, Ga shares edges with 4 Tl, and corners with 6 Tl and 4 Sn. Through its 4 Se, Sn shares edges with 5 Tl, and corners with 4 Tl and 4 Ga.", "The formation energy is relative to hcp Tl, α-Ga, grey Sn and trigonal Se.", "No moments survive from a start with parallel spins."], "on_the_method": {"known_error": "On compounds with a large volume per atom in our tests, it missed measured formation enthalpies by 0.06 eV per atom and volumes by 1.7% on average. Its competing phases and elements may have used any of our builds. Put on one zero, their energies agreed within 0.13 meV per atom in nine of ten, but about one magnetic run in fifty ended in another state."}}, "run_times": {"relaxation_and_ground_state": ["The learned potential PET-MAD, first guess at the structure, which DFT may not use (8 atoms): 13 s on 4 vCPUs (AMD EPYC).", "Our DFT code, r²SCAN+rVV10 single point, 2 runs (8 atoms): 36 s (45 k-points, spin-polarised) and 41 s (150 k-points, light settings) on 4 vCPUs (Intel Xeon).", "Our DFT code, r²SCAN+rVV10 single point (8 atoms, 150 k-points, spin-polarised, light settings): 13 s on 16 vCPUs (Intel Xeon).", "Our DFT code, r²SCAN+rVV10 relaxation, 3 runs (8 atoms): from 5 s (180 k-points, 2 steps) to 48 s (180 k-points, 10 steps) on 16 vCPUs, summing to 95 s.", "Our DFT code, r²SCAN+rVV10 single point with band energies (8 atoms, 6×6×6 k-mesh, bands at 271 k-points): 31 s on 16 vCPUs (Intel Xeon).", "Our DFT code, r²SCAN+rVV10 single point with density of states (8 atoms, 100 k-points, 800-point k-mesh for the density of states): 19 s on 16 vCPUs (Intel Xeon).", "Our DFT code, r²SCAN+rVV10+SOC single point with density of states (8 atoms, 100 k-points, 800-point k-mesh for the density of states): 97 s on 16 vCPUs (Intel Xeon).", "Together these used 74 vCPU-minutes."]}}